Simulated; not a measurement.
{"formula": "Ca3Al5", "space_group": "Cmcm", "property": "relaxed structure and formation energy", "method": {"name": "r²SCAN", "program": "dft", "known_error": "On alloys and other crystals with few anions or none in our tests, it missed measured formation enthalpies by 0.05 eV per atom and volumes by 1.5% on average. Its competing phases and elements may have used any of our builds. Put on one zero, their energies agreed within 0.13 meV per atom in nine of ten, but about one magnetic run in fifty ended in another state."}, "notes": ["A learned potential took the relaxation's first steps, and DFT finished it. No distortion of lower symmetry was looked for, except any that an order of spins or orbitals brings, so the crystal may be unstable against one.", "The hull is built from a list of measured and predicted phases of these elements, in the same method. Most of those were relaxed by a learned potential and then loosely by DFT, which in a few left the potential's cell as it was.", "The states at the Fermi level are averaged over about 0.1 eV.", "A label such as Ca1 counts that element's sites, in the structure's order.", "The formation energy is relative to fcc Ca and fcc Al."], "structure": {"cell": {"a": 4.567, "b": 11.009, "c": 15.276}, "sites": [["Ca", "4c", 0, 0.1304, 0.25], ["Ca", "8f", 0, 0.4124, 0.1098], ["Al", "4c", 0, 0.8336, 0.25], ["Al", "8f", 0, 0.1142, 0.0349], ["Al", "8f", 0, 0.2907, 0.5975]], "relaxed_in": "r²SCAN", "before_relaxation": {"source": "a guess, made by putting other elements into another crystal's structure, and relaxing or resizing it with learned potentials", "space_group": "Cmcm", "cell": {"a": 4.6, "b": 11.002, "c": 15.245}, "sites": [["Ca", "4c", 0, 0.1302, 0.25], ["Ca", "8f", 0, 0.4134, 0.1094], ["Al", "4c", 0, 0.8329, 0.25], ["Al", "8f", 0, 0.1159, 0.0341], ["Al", "8f", 0, 0.2914, 0.597]]}}, "values": {"formation_energy_eV_per_atom": -0.32, "energy_above_hull_meV_per_atom": 25, "cohesive_energy_eV_per_atom": 3.35, "band_gap_eV": 0.0, "states_at_fermi_level_per_eV_per_atom": 0.28, "unenhanced_sommerfeld_coefficient_mJ_per_K2_per_mol_of_atoms": 0.66, "density_g_per_cm3": 2.21, "volume_Å3_per_atom": 24.0, "magnetic_order": "none", "dimensions_of_bonding": 3, "is_polar": false, "nearest_neighbours_Å": {"Al–Al": 2.69, "Ca–Al": 3.19}, "neighbours": {"Ca1": "9 Al at 3.20 to 3.38 Å and 6 Ca (2 at 3.77 and 4 at 3.94 Å)", "Ca2": "11 Al at 3.19 to 3.48 Å and 4 Ca (1 at 3.77, 1 at 3.87 and 2 at 3.94 Å)", "Al1": "2 Al at 2.70 Å (119° apart) and 7 Ca (2 at 3.20, 4 at 3.25 and 1 at 3.27 Å)", "Al2": "4 Al (2 at 2.69, 1 at 2.73 and 1 at 2.80 Å) and 6 Ca at 3.19 to 3.48 Å", "Al3": "4 Al (2 at 2.69, 1 at 2.70 and 1 at 2.80 Å) and 6 Ca at 3.20 to 3.44 Å"}, "lowest_mixture_of_other_formulas": [{"formula": "CaAl2", "space_group": "Fd-3m", "share_of_atoms": 0.625, "formation_energy_eV_per_atom": -0.363, "structure_is_from": "the Materials Project"}, {"formula": "Ca4Al5", "space_group": "P6_3/mmc", "share_of_atoms": 0.375, "formation_energy_eV_per_atom": -0.315, "structure_is_by_analogy": true}], "energy_above_that_mixture_meV_per_atom": 25}, "notes_on_the_results": {"notes": ["Another structure of this formula, one built by analogy with a form of Ba₃Al₅, in space group P6_3/mmc, lies 1 meV per atom above the crystal, which counts as a tie, and its volume is about 3% smaller.", "The relaxed crystal is itself among the listed phases, one built by analogy with a form of Ca₃Ga₅.", "No moments survive from a start with parallel spins.", "Its electrons could fill whole bands, but these overlap the next by at least 1.59 eV."]}, "run_times": {"relaxation_and_ground_state": ["The learned potential PET-MAD, first guess at the structure, which DFT may not use (16 atoms): 19 s on 4 vCPUs (AMD EPYC).", "r²SCAN single point, 2 runs (16 atoms): 19 s (96 k-points, light settings) and 23 s (24 k-points, spin-polarised) on 4 vCPUs (AMD EPYC).", "r²SCAN single point, 2 runs (16 atoms): 9 s (96 k-points, spin-polarised, light settings) and 12 s (288 k-points) on 16 vCPUs (AMD EPYC).", "r²SCAN relaxation (16 atoms, 120 k-points, 5 steps): 12 s on 16 vCPUs (AMD EPYC).", "r²SCAN single point with band energies (16 atoms, 120 k-points, bands at 150 k-points): 17 s on 16 vCPUs (AMD EPYC).", "Together these used 17 vCPU-minutes."]}}